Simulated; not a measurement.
{"formula": "C19H15O2P", "space_group": "P-1", "property": "electric field gradients and quadrupole couplings", "method": {"name": "r²SCAN+rVV10", "program": "dft", "known_error": "In our tests on 74 crystals, 83 quadrupole couplings of various elements lay typically 10% from the measured ones, and within 25% four times in five, though small ones can be far off."}, "notes": ["The gradients are for atoms at rest. Vzz is the tensor's principal value of largest size. A coupling is the size of eQVzz/h, for the isotope's tabulated quadrupole moment Q (Stone, IAEA, INDC(NDS)-0833, 2021). A site's number counts its element's sites in the structure's order.", "Our tests had no ²H. Where water or a CH₃, NH₃ or NH₄ group turns, a measured coupling is an average, and can be far smaller.", "The remaining notes are on the crystal's structure and ground state.", "In a crystal of molecules, the gap in r²SCAN+rVV10 was typically 35 to 45% narrower than by G₀W₀ in our tests."], "caution": "Some of these results are doubtful; see the notes after them.", "structure": {"cell": {"a": 5.461, "b": 10.669, "c": 13.043, "alpha": 92.66, "beta": 100.91, "gamma": 102.17}, "sites": [["C", "2i", 0.0225, 0.4691, 0.1736], ["C", "2i", 0.0143, 0.73, 0.5179], ["C", "2i", 0.0398, 0.0879, 0.7736], ["C", "2i", 0.028, 1.0132, 0.1667], ["C", "2i", 0.0756, 0.8067, 0.2273], ["C", "2i", 0.1116, 0.548, 0.2695], ["C", "2i", 0.1431, 0.3711, 0.15], ["C", "2i", 0.13, 0.7901, 0.6174], ["C", "2i", 0.1454, 0.7423, 0.4354], ["C", "2i", 0.2016, 0.514, 0.9028], ["C", "2i", 0.2117, 1.0102, 0.1063], ["C", "2i", 0.2615, 0.8051, 0.1674], ["C", "2i", 0.3116, 0.5179, 0.3407], ["C", "2i", 0.3491, 0.348, 0.2206], ["C", "2i", 0.3277, 0.9061, 0.1068], ["C", "2i", 0.3794, 0.8631, 0.6355], ["C", "2i", 0.3992, 0.8126, 0.4557], ["C", "2i", 0.4301, 0.4204, 0.317], ["C", "2i", 0.5156, 0.8719, 0.5551], ["H", "2i", 0.0659, 0.9067, 0.8345], ["H", "2i", 0.0226, 0.7806, 0.6796], ["H", "2i", 0.0731, 0.314, 0.0752], ["H", "2i", 0.1825, 0.3242, 0.4966], ["H", "2i", 0.1866, 0.086, 0.7282], ["H", "2i", 0.2608, 0.0882, 0.0582], ["H", "2i", 0.3553, 0.725, 0.1679], ["H", "2i", 0.2888, 0.0725, 0.4305], ["H", "2i", 0.3805, 0.5741, 0.4159], ["H", "2i", 0.4443, 0.2735, 0.2011], ["H", "2i", 0.4696, 0.913, 0.712], ["H", "2i", 0.4554, 0.5943, 0.0238], ["H", "2i", 0.4715, 0.9029, 0.0603], ["H", "2i", 0.5047, 0.8227, 0.3927], ["H", "2i", 0.4108, 0.598, 0.6266], ["P", "2i", 0.0425, 0.3233, 0.6953], ["O", "2i", 0.2921, 0.4177, 0.8981], ["O", "2i", 0.3, 0.611, 0.9753]], "relaxed_in": "r²SCAN+rVV10", "starting_structure": "a measured one from the Crystallography Open Database"}, "values": {"sites": {"C1": {"Vzz_1e21_V_per_m2": 1.77, "asymmetry": 0.71}, "C2": {"Vzz_1e21_V_per_m2": 3.14, "asymmetry": 0.12}, "C3": {"Vzz_1e21_V_per_m2": 2.86, "asymmetry": 0.11}, "C4": {"Vzz_1e21_V_per_m2": 2.84, "asymmetry": 0.19}, "C5": {"Vzz_1e21_V_per_m2": 2.56, "asymmetry": 0.47}, "C6": {"Vzz_1e21_V_per_m2": 2.85, "asymmetry": 0.29}, "C7": {"Vzz_1e21_V_per_m2": 3.33, "asymmetry": 0.18}, "C8": {"Vzz_1e21_V_per_m2": 3.01, "asymmetry": 0.11}, "C9": {"Vzz_1e21_V_per_m2": 2.53, "asymmetry": 0.38}, "C10": {"Vzz_1e21_V_per_m2": 3.56, "asymmetry": 0.88}, "C11": {"Vzz_1e21_V_per_m2": 2.84, "asymmetry": 0.2}, "C12": {"Vzz_1e21_V_per_m2": 2.97, "asymmetry": 0.05}, "C13": {"Vzz_1e21_V_per_m2": 2.98, "asymmetry": 0.13}, "C14": {"Vzz_1e21_V_per_m2": 2.99, "asymmetry": 0.1}, "C15": {"Vzz_1e21_V_per_m2": 2.91, "asymmetry": 0.16}, "C16": {"Vzz_1e21_V_per_m2": 3.14, "asymmetry": 0.1}, "C17": {"Vzz_1e21_V_per_m2": 2.99, "asymmetry": 0.1}, "C18": {"Vzz_1e21_V_per_m2": 3.53, "asymmetry": 0.09}, "C19": {"Vzz_1e21_V_per_m2": 3.1, "asymmetry": 0.08}, "H1": {"Vzz_1e21_V_per_m2": 2.89, "asymmetry": 0.06, "isotope": "2H", "quadrupole_coupling_size_MHz": 0.2, "highest_NQR_line_MHz": 0.153}, "H2": {"Vzz_1e21_V_per_m2": 2.87, "asymmetry": 0.06, "isotope": "2H", "quadrupole_coupling_size_MHz": 0.198, "highest_NQR_line_MHz": 0.152}, "H3": {"Vzz_1e21_V_per_m2": 2.82, "asymmetry": 0.05, "isotope": "2H", "quadrupole_coupling_size_MHz": 0.195, "highest_NQR_line_MHz": 0.149}, "H4": {"Vzz_1e21_V_per_m2": 2.89, "asymmetry": 0.06, "isotope": "2H", "quadrupole_coupling_size_MHz": 0.199, "highest_NQR_line_MHz": 0.153}, "H5": {"Vzz_1e21_V_per_m2": 2.85, "asymmetry": 0.07, "isotope": "2H", "quadrupole_coupling_size_MHz": 0.197, "highest_NQR_line_MHz": 0.151}, "H6": {"Vzz_1e21_V_per_m2": 2.89, "asymmetry": 0.07, "isotope": "2H", "quadrupole_coupling_size_MHz": 0.2, "highest_NQR_line_MHz": 0.153}, "H7": {"Vzz_1e21_V_per_m2": 2.84, "asymmetry": 0.07, "isotope": "2H", "quadrupole_coupling_size_MHz": 0.196, "highest_NQR_line_MHz": 0.151}, "H8": {"Vzz_1e21_V_per_m2": 2.87, "asymmetry": 0.06, "isotope": "2H", "quadrupole_coupling_size_MHz": 0.199, "highest_NQR_line_MHz": 0.152}, "H9": {"Vzz_1e21_V_per_m2": 2.87, "asymmetry": 0.07, "isotope": "2H", "quadrupole_coupling_size_MHz": 0.198, "highest_NQR_line_MHz": 0.152}, "H10": {"Vzz_1e21_V_per_m2": 2.9, "asymmetry": 0.06, "isotope": "2H", "quadrupole_coupling_size_MHz": 0.2, "highest_NQR_line_MHz": 0.153}, "H11": {"Vzz_1e21_V_per_m2": 2.84, "asymmetry": 0.05, "isotope": "2H", "quadrupole_coupling_size_MHz": 0.196, "highest_NQR_line_MHz": 0.15}, "H12": {"Vzz_1e21_V_per_m2": 2.3, "asymmetry": 0.17, "isotope": "2H", "quadrupole_coupling_size_MHz": 0.159, "highest_NQR_line_MHz": 0.126}, "H13": {"Vzz_1e21_V_per_m2": 2.92, "asymmetry": 0.06, "isotope": "2H", "quadrupole_coupling_size_MHz": 0.202, "highest_NQR_line_MHz": 0.154}, "H14": {"Vzz_1e21_V_per_m2": 2.85, "asymmetry": 0.06, "isotope": "2H", "quadrupole_coupling_size_MHz": 0.197, "highest_NQR_line_MHz": 0.151}, "H15": {"Vzz_1e21_V_per_m2": 2.84, "asymmetry": 0.05, "isotope": "2H", "quadrupole_coupling_size_MHz": 0.196, "highest_NQR_line_MHz": 0.15}, "P": {"Vzz_1e21_V_per_m2": -13.1, "asymmetry": 0.08}, "O1": {"Vzz_1e21_V_per_m2": -12.6, "asymmetry": 0.39, "Vzz_axis": "at 86° to its shortest bond (to C)", "isotope": "17O", "quadrupole_coupling_size_MHz": 7.83, "highest_NQR_line_MHz": 2.28}, "O2": {"Vzz_1e21_V_per_m2": 12.7, "asymmetry": 0.16, "Vzz_axis": "at 45° to the line to its nearest atom, an H", "isotope": "17O", "quadrupole_coupling_size_MHz": 7.86, "highest_NQR_line_MHz": 2.35}}}, "ground_state": {"method": "r²SCAN+rVV10", "program": "dft", "energy_above_hull_meV_per_atom": 211, "magnetic_order": "none"}, "notes_on_the_results": {"notes": ["By Löwdin's projections, O1's p orbital along the axis of Vzz holds 1.79 electrons, and the two across it 1.49 each on average; O2's p orbital along the axis of Vzz holds 1.36 electrons, and the two across it 1.73 each on average. These counts move charge from anions to cations, so they compare only between sites with like neighbours, and to about 0.03 electron. In our tests such counts followed large changes of a gradient, but not always those of about 10%.", "Where the asymmetry is near 1, Vzz's sign and axis say little.", "The remaining notes are on the crystal's structure and ground state.", "Its volume ends 9% smaller than in the measured structure from which it began. The calculation leaves out thermal and zero-point expansion."]}, "run_times": {"this_property": ["r²SCAN+rVV10 single point with electric field gradients (74 atoms, 56 k-points): 39 s on 16 vCPUs (Intel Xeon).", "r²SCAN+rVV10 single point (74 atoms, 56 k-points): 38 s on 16 vCPUs (AMD EPYC).", "Together these used 21 vCPU-minutes."]}}